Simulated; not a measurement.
{"formula": "WO(PO4)", "space_group": "C2/c", "property": "altermagnetism and spin splitting", "method": {"name": "r²SCAN+U (U = 3 eV on W)", "program": "dft", "known_error": "Its classing of a given order agreed with a second analysis for all 137 antiferromagnets in our tests, so it is as sure as the calculated order and structure."}, "notes": ["The values leave out spin–orbit coupling.", "The remaining notes are on the crystal's structure and ground state.", "The gap in r²SCAN+U may be too narrow, but a U on Mo or W can also open a gap in a crystal that is really a metal.", "The magnetic orders were compared without spin–orbit coupling, which is strong on W, and can change which is lowest.", "r²SCAN+U can choose the wrong magnetic order, or give one to a crystal that really has none.", "A U can give moments to a compound with one d electron that really has none, as it does the metal SrVO₃, and VO₂, whose ions really pair."], "structure": {"cell": {"a": 7.436, "b": 7.293, "c": 7.34, "beta": 120.05}, "sites": [["W", "4a", 0, 0, 0], ["P", "4e", 0, 0.3836, 0.25], ["O", "4e", 0, 0.9372, 0.25], ["O", "8f", -0.0076, 0.2613, 0.0761], ["O", "8f", 0.1897, 0.5095, 0.3415]], "relaxed_in": "r²SCAN+U (U = 3 eV on W)", "starting_structure": "a calculated one from the Alexandria database"}, "values": {"is_altermagnet": false, "largest_spin_moment_within_a_sphere_μB": 0.44, "best_other_order_less_best_altermagnet_meV_per_magnetic_atom": -9.9}, "ground_state": {"method": "r²SCAN+U", "program": "dft", "energy_above_hull_meV_per_atom": 15, "magnetic_order": "antiferromagnetic"}, "notes_on_the_results": {"notes": ["In the calculated order, spins are parallel out to 3.67 Å, and opposed in all of the W–W pairs at 5.19 Å and in all at 5.21 Å. The real crystal's pattern can be another.", "It isn't an altermagnet, since a translation takes one spin's atoms to the other's, which makes the two spins' bands the same at every k-point. Of the orders that were searched, the best altermagnet lies 9.9 meV per W higher. That compares the best order of each sort on the structure and k-points of the search's rougher runs, and so leaves out what each gains by relaxing.", "The remaining notes are on the crystal's structure and ground state.", "The crystal lies 15 meV per atom above another structure of this formula, one from the Materials Project in space group P2_12_12_1."]}}